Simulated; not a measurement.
{"formula": "Ta3Ru4Ge", "space_group": "Pmmm", "property": "Mössbauer parameters", "of": {"nucleus": "99Ru"}, "method": {"name": "r²SCAN", "program": "dft", "known_error": "In our tests its isomer shifts missed 11 measured ones by 0.06 mm/s on average, of a range of 1.9."}, "notes": ["The parameters are for atoms at rest. Velocities are for the γ ray of 89.4 keV. The coupling is eQVzz, for the excited level's tabulated quadrupole moment Q of +231 mb (Stone, IAEA, INDC(NDS)-0833, 2021). A site's number counts its element's sites in the structure's order.", "The isomer shift is against Ru metal, from the density at the nucleus by a straight line that is fitted to the measured shifts of 11 sites. Four of those are complex ions, which we calculated in salts of our own choice. We haven't compared this nucleus's calculated couplings with measured ones.", "Spin–orbit coupling is left out, which can move the gradients at and beside Ta. In our tests it moved some heavy elements' by next to nothing, and Bi's in Bi₂Se₃ by over half."], "values": {"sites": {"Ru1": {"isomer_shift_mm_per_s": 0.02, "quadrupole_coupling_mm_per_s": 0.18, "Vzz_1e21_V_per_m2": 2.36, "asymmetry": 0.75, "Vzz_axis": "along a"}, "Ru2": {"isomer_shift_mm_per_s": -0.36, "quadrupole_coupling_mm_per_s": 0.44, "Vzz_1e21_V_per_m2": 5.66, "asymmetry": 0.78, "Vzz_axis": "along a"}, "Ru3": {"isomer_shift_mm_per_s": -0.16, "quadrupole_coupling_mm_per_s": 0.31, "Vzz_1e21_V_per_m2": 4.04, "asymmetry": 0.19, "Vzz_axis": "along a"}}, "mean_isomer_shift_mm_per_s": -0.17}, "structure": {"cell": {"a": 3.351, "b": 4.26, "c": 8.525}, "sites": [["Ta", "1a", 0, 0, 0], ["Ta", "2r", 0, 0.5, 0.2538], ["Ru", "1f", 0.5, 0.5, 0], ["Ru", "1h", 0.5, 0.5, 0.5], ["Ru", "2s", 0.5, 0, 0.2551], ["Ge", "1c", 0, 0, 0.5]], "relaxed_in": "r²SCAN", "starting_structure": "a calculated one from the Alexandria database"}, "ground_state": {"method": "r²SCAN", "program": "dft", "energy_above_hull_meV_per_atom": 85, "magnetic_order": "none"}, "notes_on_the_results": {"notes": ["By Löwdin's projections, Ru1's d orbitals hold 7.32 electrons, and dxy + dx²−y² − (dxz + dyz)/2 − dz² is −0.08, with z along the axis of Vzz; Ru2's d orbitals hold 7.44 electrons, and dxy + dx²−y² − (dxz + dyz)/2 − dz² is −0.08, with z along the axis of Vzz; Ru3's d orbitals hold 7.39 electrons, and dxy + dx²−y² − (dxz + dyz)/2 − dz² is −0.06, with z along the axis of Vzz. These counts move charge from anions to cations, so they compare only between sites with like neighbours, and to about 0.03 electron. A positive imbalance makes Vzz more positive, but uneven p orbitals, which aren't counted, often outweigh it."]}, "run_times": {"this_property": ["r²SCAN single point with electric field gradients, 2 runs (8 atoms): 16 s (1,540 k-points) and 20 s (3,136 k-points) on 16 vCPUs (AMD EPYC).", "r²SCAN single point (8 atoms, 704 k-points): 28 s on 4 vCPUs (AMD EPYC).", "Together these used 11 vCPU-minutes."]}}